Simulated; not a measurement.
{"formula": "Mo2N", "space_group": "I4_1/amd", "property": "relaxed structure and ground state", "method": {"name": "r²SCAN", "program": "VASP 6.6.1", "in_general": "The crystal is relaxed with density functional theory in VASP, a plane-wave PAW code, using r²SCAN, a meta-GGA functional, with spin. DFT starts from a learned potential's guess (PET-MAD or PET-OMat) where that lies near the starting structure, and from the starting structure too where the guess goes far. A few collinear magnetic orders are tried wherever a moment survives, and the relaxation keeps the starting symmetry unless such an order lowers it. All this is at 0 K, for perfectly ordered crystals, without zero-point energy, spin–orbit coupling, a Hubbard U or long-range dispersion forces. VASP gives the energies, forces and stresses, and our own optimiser moves the atoms and the cell, with the stress corrected for the finite cutoff."}, "values": {"volume_Å3_per_atom": 11.95, "density_g_per_cm3": 9.53, "formation_energy_eV_per_atom": -0.326, "cohesive_energy_eV_per_atom": 5.66, "band_gap_eV": 0.0, "magnetic_order": "none"}, "structure": {"origin_choice": 2, "cell": {"a": 4.258, "c": 7.913}, "sites": [["Mo", "8e", 0, 0.25, 0.1391], ["N", "4a", 0, 0.75, 0.125]], "relaxed_in": "r²SCAN", "starting_structure": "a measured one from the Crystallography Open Database", "before_relaxation": {"space_group": "I4_1/amd", "origin_choice": 2, "cell": {"a": 4.2, "c": 8}, "sites": [["Mo", "8e", 0, 0.25, 0.133], ["N", "4a", 0, 0.75, 0.125]]}}, "measured": ["Measured at an unlisted temperature: a = 4.200 Å and c = 8.000 Å (Monatshefte für Chemie 101, 127, 1970; COD 1541975). The relaxed volume is 1.7% larger. In the measured cell, the relaxed fractional coordinates put every atom within 0.05 Å of its measured place."], "notes_on_the_results": {"notes": ["Relaxed Mo₂N: space group I4_1/amd, 6 atoms in the primitive cell, 11.95 Å³ per atom, 9.53 g/cm³", "Neighbours: Mo has 3 N (1 at 2.09 and 2 at 2.13 Å) and 12 Mo at 2.76 to 3.06 Å. N has 6 Mo (2 at 2.09 and 4 at 2.13 Å) [NMo₆ octahedron].", "Formation energy: −0.326 eV per atom, from bcc Mo (space group Im-3m) and N₂ molecules.", "Magnetism: no moments. No lower state came from starting with parallel spins.", "Band gap (r²SCAN): none, so it is a metal. The density of states at the Fermi level, averaged over about 0.1 eV, is 0.67 per eV per atom."]}, "run_times": {"this_calculation": ["VASP, r²SCAN single point, 4 runs (6 atoms): from 35 s (400 k-points, light settings) to 72 s (400 k-points, spin-polarised, light settings) on 4 vCPUs (AMD EPYC), summing to 3.6 min.", "The learned potential PET-OMat, finite-difference Hessian to precondition DFT's relaxation, 2 runs (6 atoms): 8 to 9 s each on 4 vCPUs (AMD EPYC).", "VASP, r²SCAN relaxation (6 atoms, 245 k-points, 3 steps): 1.7 min on 4 vCPUs (AMD EPYC).", "VASP, r²SCAN relaxation (6 atoms, 9×9×9 k-mesh, 3 steps): 1.9 min on 16 vCPUs (AMD EPYC).", "VASP, r²SCAN single point with band energies (6 atoms, 600 k-points, bands at 153 k-points): 2.0 min on 4 vCPUs (AMD EPYC).", "Together these used 60 vCPU-minutes."]}}